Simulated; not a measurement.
{"formula": "BAsO4", "space_group": "I-4", "property": "Seebeck coefficient against doping and temperature", "of": {"carriers": "holes"}, "method": {"name": "Boltzmann equation at a constant relaxation time, on r²SCAN's bands with spin–orbit coupling", "program": "The DFT code and BoltzTraP2 26.3.1"}, "notes": ["BoltzTraP2 interpolated the bands from 174 k-points that symmetry leaves distinct, and misses further points near the edges by about 1 meV.", "Each mass is that of one parabolic band with as many holes and the same conductivity or Seebeck coefficient.", "The values without an axis are for grains of all orientations side by side.", "While one sign of carrier conducts, the coefficient depends on how the relaxation time changes with energy, and not on its length. The second set of values has scattering in proportion to the density of states, which in doped crystals missed measurements by more, nearly always falling short, and sometimes had the wrong sign.", "Doping only moves the Fermi level in the static crystal's bands, which is crude at 10²¹ per cm³. Phonon drag and polarons are left out, and whether the crystal can be so doped or so heated isn't calculated.", "The remaining notes are on the crystal's structure and ground state.", "The gap in r²SCAN is typically 20 to 30% too narrow, by our tests."], "caution": "Some of these results are doubtful; see the notes after them.", "values": {"net_doping_per_cm3": [1e+18, 1e+19, 1e+20, 1e+21], "seebeck_coefficient_microvolt_per_K": {"300 K": [781, 583, 386, 199], "600 K": [862, 664, 466, 269], "900 K": [899, 701, 502, 305]}, "seebeck_coefficient_with_scattering_by_density_of_states_microvolt_per_K": {"300 K": [701, 502, 307, 134], "600 K": [803, 604, 407, 213], "900 K": [858, 660, 462, 266]}, "seebeck_coefficient_by_axis_microvolt_per_K": {"a": {"300 K": [783, 585, 388, 202], "600 K": [867, 668, 470, 274], "900 K": [904, 706, 507, 309]}, "c": {"300 K": [777, 579, 382, 194], "600 K": [855, 656, 458, 262], "900 K": [891, 693, 495, 297]}}, "conductivity_over_relaxation_time_1e18_per_ohm_m_s": {"300 K": [0.0091, 0.091, 0.9, 8.5], "600 K": [0.0063, 0.063, 0.63, 6.0], "900 K": [0.0045, 0.045, 0.45, 4.4]}, "conductivity_over_relaxation_time_by_axis_1e18_per_ohm_m_s": {"a": {"300 K": [0.0081, 0.081, 0.8, 7.6], "600 K": [0.0058, 0.058, 0.58, 5.5], "900 K": [0.0043, 0.043, 0.42, 4.1]}, "c": {"300 K": [0.011, 0.11, 1.1, 10], "600 K": [0.0074, 0.074, 0.73, 7.0], "900 K": [0.0051, 0.051, 0.51, 4.9]}}, "fermi_level_below_the_valence_band_top_eV": {"300 K": [-0.17, -0.11, -0.05, 0.02], "600 K": [-0.41, -0.29, -0.17, -0.04], "900 K": [-0.66, -0.49, -0.31, -0.13]}, "conductivity_mass_in_electron_masses": {"300 K": [3.1, 3.1, 3.1, 3.3], "600 K": [4.5, 4.5, 4.5, 4.7], "900 K": [6.2, 6.2, 6.2, 6.4]}, "seebeck_mass_in_electron_masses": {"300 K": [9.3, 9.3, 9.3, 9.5], "600 K": [8.7, 8.7, 8.7, 8.6], "900 K": [7.7, 7.7, 7.7, 7.6]}, "highest_power_factor_over_relaxation_time_1e10_W_per_m_K2_s": {"300 K": 34, "600 K": 44, "900 K": 41}, "doping_at_that_power_factor_per_cm3": {"300 K": 1e+21, "600 K": 1e+21, "900 K": 1e+21}, "seebeck_coefficient_at_that_power_factor_microvolt_per_K": {"300 K": 199, "600 K": 269, "900 K": 305}, "gap_of_these_bands_eV": 5.52}, "structure": {"cell": {"a": 4.486, "c": 6.813}, "sites": [["B", "2a", 0, 0, 0], ["As", "2c", 0, 0.5, 0.25], ["O", "8g", 0.1579, 0.2246, 0.1175]], "relaxed_in": "r²SCAN", "starting_structure": "a measured one from the Crystallography Open Database"}, "ground_state": {"method": "r²SCAN", "program": "dft", "energy_above_hull_meV_per_atom": 0, "magnetic_order": "none"}, "notes_on_the_results": {"notes": ["The bands have a gap of 5.52 eV, against a gap of 5.52 eV without spin–orbit coupling.", "Within 0.3 eV of their top, the valence bands have maxima at the zone-boundary point k = (0.5, 0, 0.5) (4 valleys), at the zone-boundary point k = (0, 0, 1) (one valley, shared by 2 bands, 0.02 eV lower) and at the zone-boundary point k = (0.5, 0.5, 0) (2 valleys, 0.29 eV lower). Here k is in the reciprocal axes of the conventional cell. Valleys with a barrier of under 15 meV between them count as one.", "The highest power factor is sought among the dopings of 10¹⁷ to 10²¹ per cm³ that give the coefficient the carriers' own sign, and leave the Fermi level within 0.5 eV of the gap. At 300, 600 and 900 K it is still rising at one of those limits.", "The remaining notes are on the crystal's structure and ground state.", "An estimate puts this formula's other structure higher. It rests on a stored DFT result in the DFT code's r²SCAN+rVV10, shifted by a fit to the scale of the DFT code's r²SCAN. Only the shift depends on a structure that a learned potential relaxed."], "on_the_method": {"known_error": "In our only tests with gaps over 1 eV in r²SCAN, on three oxides and TiCoSb, whose gaps reach 2.2 eV, it fell short of all 14 measured coefficients, typically by a third."}}, "run_times": {"this_property": ["r²SCAN+SOC single point with band energies, 2 runs (6 atoms, 5×5×5 k-mesh): 8 s (bands at 112 k-points) and 9 s (bands at 87 k-points) on 16 vCPUs (AMD EPYC).", "r²SCAN+SOC single point with band energies (6 atoms, 5×5×5 k-mesh, bands at 15 k-points): 10 s on 4 vCPUs (AMD EPYC).", "BoltzTraP2, band interpolation and Boltzmann transport (6 atoms, 12 bands, 174 irreducible k-points): 16 s on 4 vCPUs (AMD EPYC).", "BoltzTraP2, band interpolation and search for valleys (6 atoms, 12 bands, 174 irreducible k-points): 5 s on 4 vCPUs (AMD EPYC).", "Together these used 6.6 vCPU-minutes."]}}